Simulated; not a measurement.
{"formula": "Ti3Ta2NbC6", "space_group": "C2/m", "property": "electric field gradients and quadrupole couplings", "method": {"name": "r²SCAN", "program": "dft", "known_error": "In our tests on 74 crystals, 83 quadrupole couplings of various elements lay typically 10% from the measured ones, and within 25% four times in five, though small ones can be far off."}, "notes": ["The gradients are for atoms at rest. Vzz is the tensor's principal value of largest size. A coupling is the size of eQVzz/h, for the isotope's tabulated quadrupole moment Q (Stone, IAEA, INDC(NDS)-0833, 2021). A site's number counts its element's sites in the structure's order.", "Spin–orbit coupling is left out, which can move the gradients at and beside Ta. In our tests it moved some heavy elements' by next to nothing, and Bi's in Bi₂Se₃ by over half."], "caution": "Some of these results are doubtful; see the notes after them.", "structure": {"cell": {"a": 5.399, "b": 9.348, "c": 5.383, "beta": 109.55}, "sites": [["Ti", "2a", 0, 0, 0], ["Ti", "4g", 0, 0.3333, 0], ["Ta", "4h", 0, 0.167, 0.5], ["Nb", "2d", 0, 0.5, 0.5], ["C", "4i", 0.2495, 0, 0.7541], ["C", "8j", 0.2477, 0.1677, 0.2462]], "relaxed_in": "r²SCAN", "starting_structure": "a calculated one from the Alexandria database"}, "values": {"sites": {"Ti1": {"Vzz_1e21_V_per_m2": 0.6, "asymmetry": 0.44, "isotope": "49Ti", "quadrupole_coupling_size_MHz": 3.59, "highest_NQR_line_MHz": 0.755}, "Ti2": {"Vzz_1e21_V_per_m2": 0.56, "asymmetry": 0.22, "isotope": "49Ti", "quadrupole_coupling_size_MHz": 3.37, "highest_NQR_line_MHz": 0.719}, "Ta": {"Vzz_1e21_V_per_m2": -2.38, "asymmetry": 0.03, "isotope": "181Ta", "quadrupole_coupling_size_MHz": 183, "highest_NQR_line_MHz": 39.1}, "Nb": {"Vzz_1e21_V_per_m2": -0.77, "asymmetry": 0.26, "Vzz_axis": "at 53° to its shortest bond (to C)", "isotope": "93Nb", "quadrupole_coupling_size_MHz": 5.97, "highest_NQR_line_MHz": 0.989}, "C1": {"Vzz_1e21_V_per_m2": 0.06, "asymmetry": 0.96}, "C2": {"Vzz_1e21_V_per_m2": 0.07, "asymmetry": 0.85}}}, "ground_state": {"method": "r²SCAN", "program": "dft", "energy_above_hull_meV_per_atom": 8, "magnetic_order": "none"}, "notes_on_the_results": {"notes": ["By Löwdin's projections, Nb's d orbitals hold 3.92 electrons, and dxy + dx²−y² − (dxz + dyz)/2 − dz² is −0.01, with z along the axis of Vzz. These counts move charge from anions to cations, so they compare only between sites with like neighbours, and to about 0.03 electron. A positive imbalance makes Vzz more positive, but uneven p orbitals, which aren't counted, often outweigh it.", "At Ti1, Ti2, Ta, C1 and C2, a coarser mesh of k-points may change the gradient by up to a quarter, or by 0.04 × 10²¹ V/m² where it is small.", "Where the asymmetry is near 1, Vzz's sign and axis say little."]}, "run_times": {"this_property": ["r²SCAN single point with electric field gradients, 2 runs (12 atoms): 15 s (9×9×9 k-mesh) and 25 s (1,470 k-points) on 16 vCPUs (AMD EPYC).", "r²SCAN single point (12 atoms, 9×9×9 k-mesh): 17 s on 16 vCPUs (AMD EPYC).", "Together these used 15 vCPU-minutes."]}}